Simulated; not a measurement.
{"formula": "MgCdSi2As4", "space_group": "I-4", "property": "surface energy and band edges", "of": {"face": "(1 0 1)", "terminations": ["half a plane of Cd, with As at 0.84 Å beneath it as cut", "half a plane of Cd, with As at 0.66 Å beneath it as cut"]}, "method": {"name": "r²SCAN on a slab, with HSE06 for the band edges that are marked so", "program": "dft", "known_error": "We haven't tested such a face's values against measurement."}, "notes": ["The surface stress is rough: in our test on one face of a metal, it went from 0.8 to 1.9 N/m with the mesh and the thickness.", "The cut leaves half of one plane on each side, and a face that ends in a whole plane can have very different values.", "The cut breaks 5.5 Cd–As (2.66 Å), 2.7 Mg–As (2.61 Å) and 2.7 Si–As (2.36 Å) bonds per nm², for the two new faces together.", "The slab's two sides differ, so its energy and stress are their means, and any pair of numbers is in the order of the terminations.", "The slab is bare and stoichiometric. A learned potential (PET-OMat) chose its cut and starting positions, from which r²SCAN relaxed it, with its middle held. A reconstruction may have been missed.", "The remaining notes are on the crystal's structure and ground state.", "The gap in r²SCAN is typically 20 to 30% too narrow, by our tests."], "caution": "Some of these results are doubtful; see the notes after them.", "structure": {"cell": {"a": 5.913, "c": 10.823}, "sites": [["Mg", "2a", 0, 0, 0], ["Cd", "2c", 0, 0.5, 0.25], ["Si", "2b", 0, 0, 0.5], ["Si", "2d", 0, 0.5, 0.75], ["As", "8g", 0.2114, 0.2535, 0.6229]], "relaxed_in": "r²SCAN", "starting_structure": "a calculated one from the Open Quantum Materials Database", "slab": {"atoms": 64, "thickness_A": 20.8, "surface_cell": {"a": 6.84, "b": 10.8, "gamma": 99.2}}}, "values": {"mean_surface_energy_J_per_m2": 0.91, "ionisation_energy_eV": null, "electron_affinity_eV": null, "mean_tensile_surface_stress_averaged_over_directions_N_per_m": 0.9, "outer_atoms_move_out_from_slab_middle_A": [{"Cd": -0.69}, {"Cd": -0.82}]}, "ground_state": {"method": "r²SCAN", "program": "dft", "energy_above_hull_meV_per_atom": 0, "magnetic_order": "none"}, "notes_on_the_results": {"notes": ["Once relaxed, the slab seems to have an electric field inside, which tilts its levels from one face to the other. So its levels are unreliable, and aren't given as values.", "Relaxing moves Cd atoms by up to 1.3 Å, so the values are of a face that has rearranged, and may no longer end as it was cut.", "The slab has no gap, because its faces have states of their own or charge passes between them. Moments or a larger reconstruction could open a gap and lower the energy.", "The surface stress isn't converged with thickness: a thinner slab gives 0.4 N/m.", "Another cut of this face gives 0.8 J/m², as the mean of its two sides.", "Another cut of this face, which the learned potential puts about as low or lower, wasn't calculated to the end or failed a check."]}, "run_times": {"this_property": ["The learned potential PET-OMat, first guess at the structure, which DFT may not use (8 atoms): 9 s on 4 vCPUs (AMD EPYC).", "The learned potential PET-OMat, screening and relaxations of candidate slabs, 3 runs (at most 128 atoms): from 55 s (1 face) to 3.8 min (14 faces) on 16 vCPUs (Intel Xeon), summing to 5.6 min.", "r²SCAN single point, 28 runs: from 15 s (48 atoms, 4 k-points, cell with vacuum) to 3.0 min (64 atoms, 40 k-points, cell with vacuum) on 16 vCPUs (AMD EPYC), summing to 27 min.", "r²SCAN single point, 7 runs: from 10 s (8 atoms, 54 k-points) to 41 s (24 atoms, 9 k-points, cell with vacuum) on 4 vCPUs (AMD EPYC), summing to 2.6 min.", "r²SCAN relaxation in a fixed cell, 11 runs (cell with vacuum): from 25 s (24 atoms, 9 k-points, 5 steps) to 6.9 min (64 atoms, 24 k-points, 16 steps) on 16 vCPUs (AMD EPYC), summing to 19 min.", "r²SCAN single point with band energies, 4 runs (cell with vacuum): from 43 s (40 atoms, 9 k-points, bands at 20 k-points) to 2.7 min (64 atoms, 15 k-points, bands at 22 k-points) on 16 vCPUs (AMD EPYC), summing to 7.3 min.", "r²SCAN single point with band energies (8 atoms, 4×4×4 k-mesh, bands at 1 k-point): 7 s on 4 vCPUs (AMD EPYC).", "HSE06 single point with band energies (8 atoms, 4×4×4 k-mesh, bands at 4 k-points): 26 s on 16 vCPUs (AMD EPYC).", "HSE06 single point, 5 runs (cell with vacuum): from 2.9 min (24 atoms, 4 k-points) to 53 min (48 atoms, 6 k-points) on 16 vCPUs (AMD EPYC), summing to 2.9 h.", "Together these used 63 vCPU-hours.", "These runs were for 7 cuts of its faces together."]}}